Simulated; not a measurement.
{"formula": "NiPt3Cu2", "space_group": "P4/mmm", "property": "relaxed structure and formation energy", "method": {"name": "r²SCAN", "program": "our DFT code", "known_error": "On magnetic metals in our tests, it missed measured formation enthalpies by 0.08 eV per atom and volumes by 2% on average. Its competing phases and elements may have used any of our builds. Put on one zero, their energies agreed within 0.13 meV per atom in nine of ten, but about one magnetic run in fifty ended in another state."}, "notes": ["A learned potential took the relaxation's first steps, and DFT finished it. No distortion of lower symmetry was looked for, except any that an order of spins or orbitals brings, so the crystal may be unstable against one.", "The values with spin–orbit coupling rest on a further run, with no atom moved and the spins started along c. All the others leave it out. In our tests on six compounds, our DFT code and VASP differed by 0.01 eV per atom on average in the coupling's effect on the formation energy.", "The hull is built from a list of measured and predicted phases of these elements, in the same method. Most of those were relaxed by a learned potential and then loosely by DFT, which in a few left the potential's cell as it was.", "In our tests the cohesive energies of 22 transition metals missed by 0.4 eV per atom on average, and a compound carries its elements' errors in proportion.", "The states at the Fermi level are averaged over about 0.1 eV.", "A label such as Pt1 counts that element's sites, in the structure's order.", "The formation energy is relative to ferromagnetic fcc Ni, fcc Pt and fcc Cu.", "Our list of phases has no other structure of this formula, so none was compared.", "r²SCAN can give a metal moments that are too large, or that the real one lacks, and can choose the wrong order."], "caution": "Some of these results are doubtful; see the notes after them.", "structure": {"cell": {"a": 2.742, "c": 10.671}, "sites": [["Ni", "1a", 0, 0, 0], ["Pt", "1d", 0.5, 0.5, 0.5], ["Pt", "2h", 0.5, 0.5, 0.1624], ["Cu", "2g", 0, 0, 0.3324]], "relaxed_in": "r²SCAN", "before_relaxation": {"source": "a calculated one from the Alexandria database", "space_group": "P4/mmm", "cell": {"a": 2.748, "c": 10.946}, "sites": [["Ni", "1a", 0, 0, 0], ["Pt", "1d", 0.5, 0.5, 0.5], ["Pt", "2h", 0.5, 0.5, 0.1622], ["Cu", "2g", 0, 0, 0.3323]]}}, "values": {"formation_energy_eV_per_atom": -0.155, "energy_above_hull_meV_per_atom": 12, "cohesive_energy_eV_per_atom": 5.07, "band_gap_eV": 0.0, "states_at_fermi_level_per_eV_per_atom": 0.68, "unenhanced_sommerfeld_coefficient_mJ_per_K2_per_mol_of_atoms": 1.6, "density_g_per_cm3": 15.96, "volume_Å3_per_atom": 13.37, "magnetic_order": "antiferromagnetic", "kind_of_order_is_decided_in_this_method": false, "net_moment_μB_per_formula_unit": 0.0, "formation_energy_with_spin_orbit_eV_per_atom": -0.14, "band_gap_with_spin_orbit_eV": 0.0, "states_at_fermi_level_with_spin_orbit_per_eV_per_atom": 0.75, "dimensions_of_bonding": 3, "is_polar": false, "nearest_neighbours_Å": {"Ni–Pt": 2.6, "Pt–Cu": 2.64}, "neighbours": {"Ni": "8 Pt at 2.60 Å and 4 Ni at 2.74 Å [cuboctahedron]", "Pt1": "8 Cu at 2.64 Å and 4 Pt at 2.74 Å [cuboctahedron]", "Pt2": "4 Ni at 2.60 Å, 4 Cu at 2.65 Å and 4 Pt at 2.74 Å [cuboctahedron]", "Cu": "8 Pt (4 at 2.64 and 4 at 2.65 Å) and 4 Cu at 2.74 Å [cuboctahedron]"}, "shortest_distances_of_other_pairs_Å": {"Ni–Cu": 3.55}, "lowest_mixture_of_other_formulas": [{"formula": "PtCu", "space_group": "R-3m", "share_of_atoms": 0.667, "formation_energy_eV_per_atom": -0.184, "structure_is_from": "the Materials Project"}, {"formula": "NiPt", "space_group": "P4/mmm", "share_of_atoms": 0.333, "formation_energy_eV_per_atom": -0.132, "structure_is_from": "the Materials Project"}], "energy_above_that_mixture_meV_per_atom": 12}, "notes_on_the_results": {"notes": ["The magnetic order is undecided, since the lowest states are too close to rank with confidence."]}, "run_times": {"relaxation_and_ground_state": ["The learned potential PET-OMat, first guess at the structure, which DFT may not use (6 atoms): 8 s on 4 vCPUs (AMD EPYC).", "Our DFT code, r²SCAN single point, 12 runs: from 9 s (6 atoms, 588 k-points, light settings) to 22 s (12 atoms, 288 k-points, spin-polarised, light settings) on 4 vCPUs (AMD EPYC), summing to 3.1 min.", "Our DFT code, r²SCAN single point, 7 runs (spin-polarised): from 11 s (12 atoms, 300 k-points, light settings) to 42 s (24 atoms, 324 k-points) on 16 vCPUs (AMD EPYC), summing to 3.0 min.", "Our DFT code, r²SCAN relaxation (6 atoms, 484 k-points, spin-polarised, 5 steps): 10 s on 16 vCPUs (AMD EPYC).", "Our DFT code, r²SCAN single point with band energies (24 atoms, 324 k-points, bands at 110 k-points, spin-polarised): 91 s on 16 vCPUs (AMD EPYC).", "Our DFT code, r²SCAN single point with density of states (24 atoms, 121 k-points, 968-point k-mesh for the density of states, spin-polarised): 62 s on 16 vCPUs (AMD EPYC).", "Our DFT code, r²SCAN+SOC single point with density of states (24 atoms, 121 k-points, 968-point k-mesh for the density of states): 3.9 min on 16 vCPUs (AMD EPYC).", "Together these used 2.8 vCPU-hours."]}}